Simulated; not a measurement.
{"formula": "Zn2VN3", "space_group": "Cmc2_1", "property": "point defect", "of": {"defect": "Ho on Zn's site"}, "method": {"name": "r²SCAN supercell at one k-point, searched from several starting structures in PBEsol, corrected for its size, and set against HSE06's band edges, with the 4f electrons of Ho held in the core, as many as Ho³⁺ has", "program": "VASP 6.6.1, with our DFT code for the band edges and the permittivity, and pydefect 0.10.1 for the correction", "known_error": "This sort of defect wasn't checked systematically, but donors' levels deeper than 0.1 eV were 0.4 eV from measured ones on average, and anion vacancies' 0.6 eV; any level at which the 4f shell of Ho gains or loses an electron is missing, and so is any charge that needs one; formation energies were 0.5 eV off for Schottky and Frenkel pairs, nearly all in halides, and a like calculation of neutral oxygen vacancies was 0.8 eV off."}, "notes": ["Charges from +1 to −1 were calculated, in a supercell of 72 atoms whose images lie 9.5 Å apart. There, at one mean-value k-point, away from Γ, VASP relaxed eight defect structures with PBEsol, and then, with r²SCAN, the best at each charge that the defect held. A relaxation stops, often at its first step in the second functional, once it is predicted to gain under 4 meV more in the first or 8 meV in the second, and that gain is counted. One that runs out of steps may have up to 50 meV left. The size correction (after Kumagai and Oba) uses a static permittivity of 14.6 to 17.3 by axis.", "Only the nearest neighbours are listed, so longer bonds may be left out.", "The remaining notes are on the crystal's structure and ground state.", "The gap in r²SCAN is typically 20 to 30% too narrow, by our tests."], "caution": "Some of these results are doubtful; see the notes after them.", "structure": {"cell": {"a": 9.475, "b": 5.555, "c": 5.225}, "sites": [["Zn", "8b", 0.1665, 0.1642, 0], ["V", "4a", 0, 0.337, 0.4885], ["N", "4a", 0, 0.3548, 0.8453], ["N", "8b", 0.1524, 0.1803, 0.3869]], "relaxed_in": "r²SCAN", "starting_structure": "a calculated one from the Materials Project"}, "values": {"host_band_gap_eV": 2.35, "stable_charges": [1, 0], "further_charges_may_be_stable": true, "transition_levels": [{"charges": "+1/0", "above_valence_band_eV": 2.3, "below_conduction_band_eV": 0.04, "kind": "shallow donor"}], "formation_energy_with_fermi_level_at_valence_band_top_eV": {"+1": -1.06, "0": 1.25}, "formation_energy_with_fermi_level_in_mid_gap_eV": 0.12, "growth_for_these_energies": {"chemical_potentials_from_elements_at_0_K_eV": {"Ho": -3.66, "Zn": 0.0}, "in_equilibrium_with": ["elemental Zn", "solid VN from the Materials Project", "solid HoN from the Materials Project"]}}, "ground_state": {"method": "r²SCAN", "program": "our DFT code", "energy_above_hull_meV_per_atom": 0, "magnetic_order": "none"}, "notes_on_the_results": {"notes": ["Aligned by the mean electrostatic potential, HSE06's valence-band top lies 0.55 eV below r²SCAN's, and its conduction-band bottom 0.35 eV above r²SCAN's, whose gap is 1.44 eV with the supercell's settings. Unless it is said below, a deep level stays put while those edges move, so its depth changes by that edge's shift.", "The level (+1/0) is shallow: no deeper state of its electron was found by a search that began in PBEsol, and a hydrogen-like model with a calculated band mass of 0.81 free-electron masses binds it by roughly 0.042 eV.", "At a charge of +1, it has 4 N at 2.18 to 2.23 Å, where Zn had 4 N at 2.01 to 2.06 Å.", "By these energies the crystal can't form from N₂ at 1000 K and 1 bar (−1.03 eV for N), so the growth that needs the least of that gas is taken, whether or not it is the best.", "The 4f electrons of Ho are held in the core, so any band edge, level or trapping that they would bring is left out. At a charge of −1 the extra electrons spread widely from each of the search's usual starting structures that settled in PBEsol, whose conduction band lies too low. So three distorted starting structures were relaxed again at a k-point where that band lies 0.26 eV higher. None gave a settled structure with those electrons localised in the gap. A DX centre isn't ruled out.", "With the Fermi level less than 1.06 eV above the valence-band top its energy is below zero, so it would form until it had pushed the Fermi level back."]}, "run_times": {"this_property": ["Our DFT code, r²SCAN single point (12 atoms, 72 k-points): 14 s on 4 vCPUs (Intel Xeon).", "Our DFT code, HSE06 single point with band energies (12 atoms, 5×5×5 k-mesh, bands at 5 k-points): 86 s on 16 vCPUs (AMD EPYC).", "Our DFT code, r²SCAN single point with band energies (12 atoms, 126 k-points, bands at 4 k-points): 11 s on 4 vCPUs (Intel Xeon 6975P-C).", "Our DFT code, r²SCAN DFPT Γ-point phonons, permittivity and Born charges with their ground state (12 atoms, 5×5×5 k-mesh, further k-points of its own for the field's response): 2.1 min on 4 vCPUs (Intel Xeon 6975P-C).", "pydefect, finite-size charge corrections, 10 runs: 2 to 3 s each on 4 vCPUs (AMD EPYC), summing to 21 s.", "Its runs, timed or not, include those on the perfect crystal, and any on an element, but not those behind its hull of competing phases."]}}